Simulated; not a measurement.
{"formula": "Ba8SrAu5", "space_group": "C2/m", "property": "Mössbauer parameters", "of": {"nucleus": "197Au"}, "method": {"name": "r²SCAN", "program": "dft", "known_error": "Those of linear gold(I) were 11 to 38% too small, and those of square-planar gold(III) up to 1.9 mm/s off, most of all where the measured one is near zero. These runs use the DFT code's usual PAW data, as the ground state did."}, "notes": ["The hyperfine field rests on the calculated magnetic order, leaves out its orbital and dipolar parts, which can be as large, and isn't given as a value. It has hardly been tested at this nucleus, and may be several times off.", "Spin–orbit coupling is left out, which can move the gradients at and beside Au. In our tests it moved some heavy elements' by next to nothing, and Bi's in Bi₂Se₃ by over half.", "The gradients are those of the magnetic state, whose order, uneven filling of the orbitals or slight distortion can give a site a gradient or an asymmetry that the structure's symmetry forbids.", "The line was fitted to shifts from −1.47 to +2.45 mm/s, so one outside that range may be further off."], "caution": "Some of these results are doubtful; see the notes after them.", "structure": {"cell": {"a": 24.367, "b": 4.724, "c": 11.792, "beta": 103.62}, "sites": [["Ba", "4i", 0.0737, 0, 0.6595], ["Ba", "4i", 0.2611, 0, 0.3392], ["Ba", "4i", 0.3294, 0, 0.0079], ["Ba", "4i", 0.4084, 0, 0.6625], ["Sr", "2a", 0, 0, 0], ["Au", "2d", 0, 0.5, 0.5], ["Au", "4i", 0.1649, 0, 0.4942], ["Au", "4i", 0.2037, 0, 0.8287]], "relaxed_in": "r²SCAN", "starting_structure": "a calculated one from the Alexandria database"}, "values": {"sites": {"Au1": {"isomer_shift_mm_per_s": null, "quadrupole_splitting_mm_per_s": 0.76, "Vzz_1e21_V_per_m2": 6.87, "asymmetry": 0.5, "Vzz_axis": "at 49° to its shortest bond (to Ba)", "contact_hyperfine_field_T": null}, "Au2": {"isomer_shift_mm_per_s": null, "quadrupole_splitting_mm_per_s": 0.15, "Vzz_1e21_V_per_m2": 1.41, "asymmetry": 0.19, "Vzz_axis": "at 47° to its shortest bond (to Ba)", "contact_hyperfine_field_T": null}, "Au3": {"isomer_shift_mm_per_s": null, "quadrupole_splitting_mm_per_s": 0.09, "Vzz_1e21_V_per_m2": 0.87, "asymmetry": 0.35, "Vzz_axis": "at 49° to its shortest bond (to Ba)", "contact_hyperfine_field_T": null}}}, "ground_state": {"method": "r²SCAN", "program": "dft", "energy_above_hull_meV_per_atom": 34, "magnetic_order": "ferromagnetic", "kind_of_order_is_decided_in_this_method": false}, "notes_on_the_results": {"notes": ["The parameters are for atoms at rest. Velocities are for the γ ray of 77.3 keV. The splitting has the sign of eQVzz, for the ground level's tabulated quadrupole moment Q of +547 mb (Stone, IAEA, INDC(NDS)-0833, 2021). A site's number counts its element's sites in the structure's order.", "At Au1 the isomer shift comes out as +8.79 mm/s.", "At Au1 the calculation gives a contact hyperfine field of +2.2 T, counted as positive along the crystal's net spin moment.", "At Au2 the isomer shift comes out as +8.71 mm/s.", "At Au2, a coarser mesh of k-points changes the quadrupole splitting by 0.01 mm/s.", "At Au2 the calculation gives a contact hyperfine field of +2.9 T, counted as positive along the crystal's net spin moment.", "At Au3 the isomer shift comes out as +8.64 mm/s.", "At Au3, a coarser mesh of k-points changes the quadrupole splitting by 0.02 mm/s.", "At Au3 the calculation gives a contact hyperfine field of +8.1 T, counted as positive along the crystal's net spin moment.", "The isomer shift is against a source in Pt, from the density at the nucleus by a straight line that is fitted to the measured shifts of 12 sites. It misses those by nearly a fifth of their range, so the shift isn't given as a value.", "The remaining notes are on the crystal's structure and ground state.", "The magnetic order is undecided, since no order with opposed spins was tried. DFT often gives a metal weak moments that the real one lacks, so this one's may not be real."]}, "run_times": {"this_property": ["r²SCAN single point with electric field gradients (14 atoms, 360 k-points, spin-polarised): 11 min on 16 vCPUs (Intel Xeon).", "r²SCAN single point with electric field gradients on a coarser k-mesh as a check (14 atoms, 150 k-points, spin-polarised): 5.4 min on 16 vCPUs (Intel Xeon).", "Together these used 4.4 vCPU-hours."]}}